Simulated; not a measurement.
{"material": "amorphous Al₅₀Si₂₉La₂₁ oxide", "family": "silicate, aluminate and oxynitride glasses", "design": {"Al": 50, "Mg": 0, "Sr": 0, "La": 21, "Y": 0, "Sc": 0, "Ta": 0, "Ti": 0, "nitrogen": 0}, "nominal_atomic_percent": {"Al": 18.9, "Si": 10.96, "La": 7.94, "O": 62.19}, "method": "A learned potential (a NEP fitted to r²SCAN) cooled 16 melts of about 402 atoms from 3490 K at 7 K/ps in LAMMPS. Anions were kept from pairing in the melts, and any percentage of N in the name is of the anions. The densities and neighbours are the potential's, at 300 K, over the 16 that stayed amorphous. The mean coordination counts the anions around a cation, which lie within 2.4 Å of Al, 3.2 Å of La and 2.1 Å of Si. The neighbours are counted in the same way. The rest are means over small cells, which the potential quenched faster. r²SCAN in the DFT code relaxed the atoms without spin, in a cell whose volume the potential had set, and HSE06 was run on the result. A gap lies between a cell's highest filled and lowest empty levels at Γ, so tail and defect states count. The formation energy is from the elements' crystals and O₂ and N₂ molecules, with no correction. The quench is many orders of magnitude faster than any real melt's, and the glass has no hydrogen or pores, so a deposited film may be denser or lighter. This composition may crystallise or unmix when it is really melted.", "check_against_measurements": {"summary": "This method's density was compared with 56 measurements on bulk silicate, aluminate and oxynitride glasses, of which 23 were new after the potential's last refit. It was 4% low on average and 11% low at worst, in the only glass with Ta, and a change between two glasses was off by 3.7% (root mean square). Only one glass had Ti, and every one with nitrogen also had Mg, Sr, Sc, Y or La. The number density is the same quantity over the known mean mass, so it has the same errors. No deposited film was compared, and nor was any gap, formation energy or coordination number.", "properties": {"density": {"bar": "met", "least_change_taken_as_resolved": "8%"}, "number density": {"bar": "met", "least_change_taken_as_resolved": "8%"}}}, "density_g_per_cm3": {"mean": 3.582, "standard_error": 0.015}, "atoms_per_nm3": {"mean": 73.945, "standard_error": 0.301}, "mean_coordination": {"mean": 4.809, "standard_error": 0.012}, "formation_energy_ev_per_atom": {"mean": -3.208, "standard_error": 0.006}, "r2scan_gap_ev": {"mean": 4.43, "standard_error": 0.066}, "hse06_gap_ev": {"mean": 5.632, "standard_error": 0.069}, "each_glass_density_g_per_cm3": [3.606, 3.462, 3.507, 3.604, 3.633, 3.634, 3.601, 3.619, 3.556, 3.495, 3.58, 3.559, 3.692, 3.537, 3.594, 3.632], "neighbours": {"Al": {"O": {"number": 4.23, "distance_angstrom": 1.797}}, "La": {"O": {"number": 7.29, "distance_angstrom": 2.593}}, "Si": {"O": {"number": 4.006, "distance_angstrom": 1.633}}}, "small_cells": {"asked": 6, "relaxed": 6, "with_hse06": 6, "whose_relaxation_ended_early": 0, "with_crystalline_order": 0}, "run_times": ["a learned potential's quench at 7 K/ps in LAMMPS, 4 melts to a run, 4 runs (402 atoms): 4,050 to 4,095 s each on 4 vCPUs (AMD EPYC).", "a learned potential's quench of 6 small cells in LAMMPS (82 atoms): 236 s on 4 vCPUs (AMD EPYC).", "r²SCAN relaxation, 6 runs (82 atoms): 30 to 54 s each on 16 vCPUs (Intel Xeon).", "r²SCAN single point, 6 runs (82 atoms): 5 to 12 s each on 16 vCPUs (AMD EPYC, Intel Xeon).", "HSE06 single point, 6 runs (82 atoms): 12 to 36 s each on 16 vCPUs (AMD EPYC, Intel Xeon)."]}